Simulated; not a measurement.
{"about": "The threshold displacement energy is the least kinetic energy that one atom of a crystal has to be given for a defect to be left behind. It decides which ions and electrons damage the crystal in plasma etching, ion implantation and electron microscopy, and it depends strongly on the direction of the kick.", "case": "O, bonded to 2 Si, in Si2N2O (sinoite structure), kicked in one direction (random direction 6, along [0.31 −1 −0.4], 80° from pointing at a bonded neighbour)", "series": ["Displacing O, bonded to 2 Si, in Si2N2O (sinoite structure), as the kick's direction (indexed in axes of about 8.9, 5.5 and 4.8 Å) changes", "Displacing an atom Z, bonded to 2 A, in crystals A2X2Z of the sinoite structure, with the kick's direction fixed (random direction 6, along [0.31 −1 −0.4], 80° from pointing at a bonded neighbour), as the crystal changes"], "method": "Born–Oppenheimer molecular dynamics in r²SCAN, in VASP (plane waves to 400 eV, the PAW files Si_GW, N_GW_new, O_GW_new, the Γ point alone, no spin, and Gaussian smearing of 0.1 eV), in a cell of 200 atoms at the lattice constants of r²SCAN. One atom of the relaxed crystal is given the kick, and our own velocity Verlet integrator moves the atoms on VASP's forces. Friction on the half of the atoms that lie farthest from the kick stands in for the rest of the crystal. A trajectory ends once every atom is back on a site of its own element, though not necessarily its first one, or once the damage has stopped changing. What is left is then relaxed, and counts as damage if an atom is still out of place and the cell lies over 0.5 eV above the perfect one. The kick is raised in strides of 20%, or more while no atom gets far, and the first stride that leaves damage is halved. Where an atom first went over 1.8 bonds and came back, at under two thirds of the threshold, the kicks 9.5% on either side are tried too.", "limits": "The nuclei are classical and start at rest, with no thermal or zero-point motion, which would blur the threshold. The electrons stay in their lowest state without spin, so excited states and doping play no part. The cell as a whole is neutral, though a vacancy and an interstitial in it can take opposite charges. Damage counts as lasting if it's still there at the end, however small the barrier to its healing, so much of it may not survive at room temperature. A stronger kick doesn't always leave more damage, and a narrow window of damage can be missed between the kicks that were tried, or below them.", "tests_of_the_method": "The cell's size, the friction and the rules for ending a trajectory were tested without DFT, on 180 thresholds in eight classical models of Si, diamond, SiC, GaN, CdTe, quartz and MgO, against longer runs in cells of about 4,000 atoms with no friction, and with the damage relaxed in both. Of the thresholds for any damage, 60% were the same and 86% within 20%, but 8% differed by over a factor of 1.5, and those for a vacancy and an interstitial did about as well. In the same models a search in steps of 9.5% found a lower window of damage in a tenth of the cases, a median 30% lower. The PAW files' errors at short range are from two free atoms' energy in r²SCAN, in VASP at 400 eV, less that with all electrons, in PySCF. Of 24 relaxed vacancy–interstitial pairs that were drawn at random (in Al2O3, AlN, GaAs, Ge, MgO, Si3N4, SiC, SiGe, SiO2), and run for 0.5 ps at about 250 K, 24 lasted. ", "lab_check": "In oxides this method missed its check against measurements. It sets r²SCAN's least threshold for a vacancy and an interstitial, over 10 to 16 directions, against one study's least threshold for each atom, as measured by irradiation with electrons: Al in Al2O3, 16.4 against 18 eV (−9%, Radiation Effects 74, 181 (1983)); O in Al2O3, 21.6 against 76 eV (−72%, Radiation Effects 74, 181 (1983)); O in MgO, 19.7 against 49 eV (−60%, J. Chem. Phys. 90, 807 (1989)). Other measurements for O in Al2O3 run from 40 to 90 eV. The median error is 60%, against a pass mark of 25%. Of the 3 pairs whose measured values differ by a factor of 1.5 or more, 3 are in the right order, against a mark of 80%, and the error in their log ratios is 81% of those ratios' size, against a mark of 50%. That is 3 of the 6 atoms that were planned, and the rest were left out for their cost and their little use in chips. Our damage may be among any element and has to last only a picosecond or less, whereas a measurement is put down to one element, and sees only defects that last far longer. The cause of the miss isn't known. These lowest pairs were each run for 0.5 ps at about 280 K and at 890 K. That of O in Al2O3 healed in one of its two runs, but the next lowest, at 23.7 eV, lasted, as did the other two.", "crystal_in_r²SCAN": {"name": "Si2N2O (sinoite structure)", "axes_in_which_directions_are_indexed_Å": {"a": [8.882, 0.0, 0.0], "b": [0.0, 5.493, 0.0], "c": [0.0, 0.0, 4.853]}, "volume_per_atom_Å³": 11.84, "masses_Da": {"Si": 28.08, "N": 14.01, "O": 16.0}, "shortest_distance_between_the_supercell's_images_Å": 14.3, "the_struck_atom's_bonds_Å": {"Si": [1.63, 1.63]}, "the_struck_atom's_Bader_charge": -1.63, "mean_Bader_charges": {"Si": 3.12, "N": -2.3, "O": -1.63}}, "direction": {"name": "random direction 6, along [0.31 −1 −0.4], 80° from pointing at a bonded neighbour", "unit_vector": [0.425, -0.854, -0.3], "atoms_near_its_line": [{"element": "Si", "ahead_Å": 0.29, "aside_Å": 1.6}, {"element": "N", "ahead_Å": 4.07, "aside_Å": 0.77}, {"element": "Si", "ahead_Å": 4.3, "aside_Å": 0.93}]}, "threshold_displacement_energy_in_r²SCAN": {"for_any_lasting_damage": {"eV": 12.5, "between_eV": [11.9, 13.1]}, "for_a_vacancy_and_an_interstitial": {"eV": 12.5, "between_eV": [11.9, 13.1]}, "about": "Each is the middle of the two kicks that it lies between. The second needs an empty site: one that is left over when as many sites as possible are each given an atom of their own, within 0.8 of their shortest bond, or 0.65 for an atom of another element that has a nearer site. In this open network, an atom with up to four neighbours also fills its first site while it keeps half of them, and has no bond to its own element. And a left-over site with up to four neighbours counts as empty only if the changes in all the atoms' coordination numbers, taken without sign and with 2 more for each bond between anions, add up to more than its own number of neighbours. Otherwise the network is taken to have only switched bonds. The second is usually sought up to three times the first, or 153 eV. The first also counts switched bonds and swapped atoms, if they cost over 0.5 eV. Either counts damage among any of the crystal's elements, and not only the struck one."}, "kicks_tried_in_r²SCAN": [{"kick_eV": 11.9, "outcome": "no damage: the crystal healed", "farthest_move_of_the_struck_atom_Å": 2.09, "most_kinetic_energy_of_another_atom_eV": 1.7, "fs": 159, "steps": 75, "drift_in_energy_as_percent_of_the_kick": 2.2}, {"kick_eV": 13.1, "outcome": "damage (empty sites: 1 O; atoms between sites or sharing one: 1 O)", "farthest_move_of_the_struck_atom_Å": 3.74, "most_kinetic_energy_of_another_atom_eV": 0.8, "stored_energy_eV": 7.38, "fs": 285, "steps": 97, "drift_in_energy_as_percent_of_the_kick": -0.2}, {"kick_eV": 14.3, "outcome": "damage (empty sites: 1 O; atoms between sites or sharing one: 1 O)", "farthest_move_of_the_struck_atom_Å": 3.59, "most_kinetic_energy_of_another_atom_eV": 1.2, "stored_energy_eV": 7.39, "fs": 227, "steps": 89, "drift_in_energy_as_percent_of_the_kick": 3.6}], "course_of_the_weakest_damaging_kick_in_r²SCAN": {"kick_eV": 13.1, "columns": ["fs", "the struck atom's distance from its site, Å", "its kinetic energy, eV", "the cell's potential energy, eV"], "rows": [[2.68, 0.33, 12.34, 0.77], [4.48, 0.55, 11.34, 1.75], [6.31, 0.76, 10.09, 2.93], [8.21, 0.96, 8.66, 4.26], [12.38, 1.34, 5.7, 6.81], [18.82, 1.79, 2.7, 9.05], [27.98, 2.19, 1.01, 10.41], [42.63, 2.53, 0.66, 11.2], [63.68, 2.91, 0.26, 10.62], [95.26, 3.28, 0.5, 9.64], [140.87, 3.45, 0.08, 10.19], [211.05, 3.6, 0.02, 9.49]], "highest_potential_energy": {"eV": 11.27, "as_percent_of_the_kick": 86, "fs": 39.1, "the_struck_atom's_distance_from_its_site_Å": 2.47}, "most_kinetic_energy_of_another_atom": {"element": "N", "eV": 0.8, "fs": 23.8}, "closest_approaches_Å": {"N–N": 2.57, "N–O": 1.42, "N–Si": 1.66, "O–O": 2.3, "O–Si": 1.58, "Si–Si": 2.43}, "error_of_the_PAW_files_for_two_free_atoms_that_close_as_percent_of_the_kick": {"N–O": 0.3, "N–Si": 0.2, "O–Si": 0.4}}, "what_it_leaves_in_r²SCAN": {"kick_eV": 13.1, "the_struck_atom_ends": "between sites, 4.1 Å from its start", "empty_sites": [{"element": "O", "from_the_struck_atom's_site_Å": 0.0}], "atoms_out_of_place": 1, "those_atoms": [{"atom": "the struck O (number 8)", "moved_Å": 4.06, "nearest_site": "N", "from_that_site_Å": 1.16, "from_the_nearest_empty_site_or_its_periodic_image_Å": 4.06, "neighbours_Å": [["N", 1.45], ["Si", 1.65]]}], "atoms_that_took_a_like_atom's_site": 0, "stored_energy_eV": 7.38, "stored_as_percent_of_the_kick": 56}, "energies_by_method": {"about": "Single points in VASP, without spin, on the r²SCAN structures from the kick of 13.1 eV, each less the perfect cell's energy in the same method. They show how far the methods agree on the energies behind the threshold, and aren't thresholds themselves.", "potential_energy_of_its_highest_frame": {"r²SCAN": {"eV": 11.26}, "PBEsol": {"eV": 10.08, "percent_over_r²SCAN": -10.5}, "RPBE": {"eV": 9.89, "percent_over_r²SCAN": -12.2}, "HSE06": {"eV": 11.66, "percent_over_r²SCAN": 3.5}, "with_other_settings": {"r²SCAN on four k-points": {"eV": 11.27, "percent_over_r²SCAN": 0.0}}, "the_methods_agree_on_its_sign": true}, "energy_stored_in_the_relaxed_damage": {"r²SCAN": {"eV": 7.38}, "PBEsol": {"eV": 6.77, "percent_over_r²SCAN": -8.3}, "RPBE": {"eV": 6.79, "percent_over_r²SCAN": -8.0}, "HSE06": {"eV": 7.32, "percent_over_r²SCAN": -0.9}, "with_other_settings": {"r²SCAN on four k-points": {"eV": 7.39, "percent_over_r²SCAN": 0.1}}, "the_methods_agree_on_its_sign": true}, "spin": "In r²SCAN, a start from parallel moments on the atoms around the damage finds no lower state with spin."}, "projectiles_from_r²SCAN's_threshold_for_any_damage": {"about": "The least energy with which each could hand a free atom of this element 12.5 eV, in one head-on collision. These aren't a real ion's thresholds: it loses energy on its way in and pushes on several atoms at once, but in a compound can hand on more by way of another element's atom.", "ions_eV": {"H": 56.0, "He": 19.5, "B": 13.0, "F": 12.6, "Ar": 15.3, "As": 21.6, "Xe": 32.3}, "electron_keV": 84.2}, "structures": {"about": "Lengths are in Å, positions are Cartesian, and atoms are counted from 0.", "primitive_cell": {"symbols": ["Si", "Si", "Si", "Si", "N", "N", "N", "N", "O", "O"], "cell": [[4.4412, -2.7465, 0.0], [4.4412, 2.7465, 0.0], [0.0, 0.0, 4.8528]], "positions": [[1.5688, -0.8306, 0.0012], [7.3137, 0.8306, 2.4276], [7.3137, -0.8306, 0.0012], [1.5688, 0.8306, 2.4276], [1.9322, -0.6825, 1.6759], [6.9502, 0.6825, 4.1023], [6.9502, -0.6825, 1.6759], [1.9322, 0.6825, 4.1023], [4.4412, 1.5741, 4.5989], [4.4412, -1.5741, 2.1725]]}, "struck_atom_of_the_primitive_cell": 8, "supercell_in_primitive_vectors": [[2, 0, 2], [-2, -1, 1], [2, -2, -2]], "struck_atom_of_the_supercell": {"number": 8, "starts_at": [-4.442, 1.572, 9.448]}, "supercell_after_the_kick_of_13.1_eV": {"symbols": ["Si", "Si", "Si", "Si", "N", "N", "N", "N", "O", "O", "Si", "Si", "Si", "Si", "N", "N", "N", "N", "O", "O", "Si", "Si", "Si", "Si", "N", "N", "N", "N", "O", "O", "Si", "Si", "Si", "Si", "N", "N", "N", "N", "O", "O", "Si", "Si", "Si", "Si", "N", "N", "N", "N", "O", "O", "Si", "Si", "Si", "Si", "N", "N", "N", "N", "O", "O", "Si", "Si", "Si", "Si", "N", "N", "N", "N", "O", "O", "Si", "Si", "Si", "Si", "N", "N", "N", "N", "O", "O", "Si", "Si", "Si", "Si", "N", "N", "N", "N", "O", "O", "Si", "Si", "Si", "Si", "N", "N", "N", "N", "O", "O", "Si", "Si", "Si", "Si", "N", "N", "N", "N", "O", "O", "Si", "Si", "Si", "Si", "N", "N", "N", "N", "O", "O", "Si", "Si", "Si", "Si", "N", "N", "N", "N", "O", "O", "Si", "Si", "Si", "Si", "N", "N", "N", "N", "O", "O", "Si", "Si", "Si", "Si", "N", "N", "N", "N", "O", "O", "Si", "Si", "Si", "Si", "N", "N", "N", "N", "O", "O", "Si", "Si", "Si", "Si", "N", "N", "N", "N", "O", "O", "Si", "Si", "Si", "Si", "N", "N", "N", "N", "O", "O", "Si", "Si", "Si", "Si", "N", "N", "N", "N", "O", "O", "Si", "Si", "Si", "Si", "N", "N", "N", "N", "O", "O"], "cell": [[8.8825, -5.4931, 9.7056], [-13.3237, 2.7465, 4.8528], [0.0, -10.9861, -9.7056]], "positions": [[-7.3, -0.84, 4.87], [-1.61, 0.89, 7.28], [-1.54, -0.79, 4.8], [-7.22, 0.82, 7.31], [-6.92, -0.7, 6.55], [-2.09, 0.78, 8.94], [-1.9, -0.61, 6.46], [-6.7, 0.65, 8.95], [-3.55, -2.39, 9.35], [-4.41, -1.56, 6.99], [-7.29, -6.36, 0.0], [-1.55, -4.66, 2.42], [-1.6, -6.33, -0.01], [-7.33, -4.67, 2.43], [-6.96, -6.19, 1.68], [-1.92, -4.81, 4.09], [-1.92, -6.18, 1.68], [-6.95, -4.81, 4.1], [-4.44, -3.92, 4.57], [-4.44, -6.99, 2.2], [-2.88, -3.58, 0.01], [2.93, -1.92, 2.44], [2.89, -3.6, 0.02], [-2.87, -1.91, 2.42], [-2.5, -3.43, 1.68], [2.53, -2.06, 4.11], [2.56, -3.44, 1.7], [-2.5, -2.04, 4.09], [0.02, -1.17, 4.55], [0.02, -4.29, 2.19], [-2.87, -3.57, 4.82], [2.89, -1.9, 7.28], [2.93, -3.57, 4.86], [-2.82, -1.87, 7.16], [-2.5, -3.42, 6.49], [2.49, -2.06, 8.95], [2.53, -3.43, 6.53], [-2.29, -1.95, 8.78], [0.0, -0.99, 9.43], [-0.02, -4.29, 7.13], [-3.17, -3.89, 9.89], [2.87, -1.91, 12.13], [2.87, -3.56, 9.71], [-2.9, -1.97, 12.11], [-2.56, -3.53, 11.45], [2.51, -2.05, 13.81], [2.5, -3.43, 11.39], [-2.5, -2.08, 13.79], [-0.02, -1.21, 14.27], [0.0, -4.33, 11.88], [1.59, -0.84, 0.0], [7.32, 0.84, 2.41], [7.33, -0.83, -0.01], [1.59, 0.82, 2.41], [1.99, -0.69, 1.67], [7.03, 0.67, 4.1], [7.0, -0.69, 1.67], [1.94, 0.68, 4.09], [4.46, 1.54, 4.58], [4.52, -1.58, 2.28], [-2.87, -9.05, -4.88], [2.86, -7.41, -2.42], [2.89, -9.08, -4.86], [-2.9, -7.37, -2.44], [-2.54, -8.88, -3.2], [2.49, -7.55, -0.75], [2.51, -8.92, -3.19], [-2.62, -7.51, -0.75], [-0.04, -6.69, -0.28], [-0.02, -9.77, -2.6], [-3.13, -9.02, 0.0], [2.85, -7.41, 2.42], [2.87, -9.06, 0.01], [-2.88, -7.39, 2.44], [-2.61, -8.92, 1.68], [2.52, -7.56, 4.1], [2.46, -8.92, 1.68], [-2.49, -7.55, 4.11], [0.01, -6.65, 4.58], [-0.06, -9.84, 2.12], [-2.87, -9.07, 4.85], [2.82, -7.42, 7.29], [2.83, -9.09, 4.85], [-2.87, -7.4, 7.28], [-2.51, -8.92, 6.53], [2.45, -7.58, 8.96], [2.47, -8.93, 6.53], [-2.5, -7.58, 8.96], [-0.02, -6.6, 9.44], [-0.01, -9.8, 7.04], [1.56, -6.34, -4.85], [7.31, -4.67, -2.42], [7.29, -6.33, -4.85], [1.55, -4.67, -2.41], [1.9, -6.19, -3.17], [6.96, -4.81, -0.74], [6.94, -6.19, -3.17], [1.92, -4.82, -0.73], [4.46, -3.95, -0.24], [4.43, -7.07, -2.68], [1.53, -6.33, 0.01], [7.36, -4.69, 2.44], [7.32, -6.33, 0.0], [1.59, -4.66, 2.44], [1.9, -6.18, 1.68], [7.0, -4.89, 4.12], [6.97, -6.2, 1.68], [1.99, -4.81, 4.11], [4.52, -3.83, 4.58], [4.41, -7.08, 2.08], [1.58, -6.32, 4.85], [7.28, -4.67, 7.3], [7.2, -6.43, 4.91], [1.56, -4.65, 7.29], [1.9, -6.17, 6.54], [6.93, -4.81, 8.97], [6.82, -6.15, 6.56], [1.95, -4.81, 8.96], [4.44, -3.88, 9.45], [4.38, -7.08, 7.07], [1.56, -6.31, 9.71], [7.33, -4.65, 12.1], [7.31, -6.32, 9.71], [1.57, -4.67, 12.14], [1.93, -6.18, 11.39], [6.98, -4.77, 13.78], [6.94, -6.17, 11.38], [1.93, -4.81, 13.82], [4.45, -3.93, 14.24], [4.44, -7.08, 11.86], [6.11, -3.58, 4.85], [11.68, -1.92, 7.25], [11.76, -3.44, 4.84], [6.04, -1.89, 7.26], [6.4, -3.41, 6.53], [11.37, -2.07, 8.94], [11.32, -3.44, 6.49], [6.38, -2.05, 8.94], [8.88, -1.16, 9.44], [8.85, -4.38, 7.07], [1.58, -11.82, -4.86], [7.33, -10.14, -2.42], [7.58, -11.81, -4.84], [1.56, -10.15, -2.42], [1.92, -11.66, -3.18], [6.95, -10.3, -0.75], [7.04, -11.67, -3.18], [1.98, -10.29, -0.77], [4.44, -9.39, -0.23], [4.46, -12.52, -2.68], [1.59, -11.78, -0.01], [7.32, -10.14, 2.43], [7.32, -11.81, 0.0], [1.51, -10.16, 2.42], [1.92, -11.66, 1.67], [6.94, -10.28, 4.11], [6.96, -11.65, 1.67], [1.86, -10.3, 4.1], [4.39, -9.52, 4.61], [4.44, -12.56, 2.15], [1.54, -11.82, 4.84], [7.3, -10.13, 7.28], [7.31, -11.8, 4.85], [1.55, -10.17, 7.29], [1.89, -11.68, 6.53], [6.94, -10.3, 8.96], [6.96, -11.65, 6.53], [1.93, -10.33, 8.96], [4.43, -9.4, 9.46], [4.43, -12.5, 6.96], [6.01, -9.06, 0.01], [11.72, -7.38, 2.46], [11.77, -9.06, 0.01], [5.96, -7.41, 2.41], [6.37, -8.92, 1.68], [11.26, -7.58, 4.12], [11.4, -8.91, 1.69], [6.19, -7.56, 4.1], [8.64, -7.21, 4.92], [8.89, -9.79, 2.19], [5.94, -9.1, 4.86], [11.77, -7.45, 7.32], [11.73, -9.08, 4.86], [5.95, -7.42, 7.31], [6.33, -8.92, 6.53], [11.42, -7.58, 8.99], [11.39, -8.95, 6.54], [6.37, -7.56, 8.97], [8.89, -6.67, 9.48], [8.87, -9.78, 7.04], [6.01, -14.54, 0.0], [11.75, -12.91, 2.43], [11.74, -14.57, -0.02], [6.01, -12.88, 2.42], [6.39, -14.39, 1.66], [11.39, -13.06, 4.1], [11.4, -14.42, 1.66], [6.36, -13.02, 4.09], [8.87, -12.17, 4.58], [8.91, -15.34, 2.12]]}}, "run_times": ["r²SCAN relaxation of the crystal's own cell in VASP (10 atoms): 422 s on 16 vCPUs (Intel Xeon).", "r²SCAN relaxation in VASP (200 atoms): 617 s on 32 vCPUs (Intel Xeon).", "a leg of a r²SCAN trajectory in VASP, 6 runs (200 atoms): 1,770 to 3,744 s each on 32 vCPUs (AMD EPYC, Intel Xeon).", "r²SCAN relaxation after a trajectory, in VASP, 2 runs (200 atoms): 867 to 1,343 s each on 32 vCPUs (AMD EPYC).", "single points in VASP (r²SCAN, PBEsol, RPBE), 3 runs (200 atoms): 266 to 349 s each on 32 vCPUs (AMD EPYC, Intel Xeon).", "single point in VASP (r²SCAN), 4 runs (200 atoms): 306 to 1,254 s each on 32 vCPUs (AMD EPYC, Intel Xeon).", "single points in VASP (r²SCAN, HSE06), 3 runs (200 atoms): 1,107 to 1,570 s each on 32 vCPUs (AMD EPYC).", "r²SCAN single point in VASP, with Bader's charges by critic2 (200 atoms): 233 s on 32 vCPUs (AMD EPYC)."]}